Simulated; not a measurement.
{"formula": "Ca3Ga3TaSi2O14", "space_group": "P321", "property": "surface energy and band edges", "of": {"face": "(1 0 -1 1)", "terminations": ["Ga, with CaO at 0.29 Å beneath it as cut", "CaO, with O at 0.22 Å beneath it as cut"]}, "method": {"name": "r²SCAN on a slab", "program": "dft"}, "notes": ["The cut breaks 11.5 Ca–O (2.38 to 2.87 Å) and 5.7 Ga–O (1.83 to 1.86 Å) bonds per nm², for the two new faces together.", "The slab's two sides differ, so its energy and stress are their means, and any pair of numbers is in the order of the terminations.", "The slab is bare and stoichiometric. A learned potential (PET-OMat) chose its cut.", "The values leave out spin–orbit coupling.", "The remaining notes are on the crystal's structure and ground state.", "In a wide-gap oxide of Ti, V, Nb, Ta, Mo or W, the gap in r²SCAN is typically 0 to 15% below the measured edge of absorption, by our tests."], "caution": "Some of these results are doubtful; see the notes after them.", "values": {"mean_surface_energy_J_per_m2": null, "ionisation_energy_eV": null, "electron_affinity_eV": null}, "structure": {"cell": {"a": 8.105, "c": 4.978}, "sites": [["Ca", "3e", 0.4235, 0, 0], ["Ga", "3f", 0.7448, 0, 0.5], ["Ta", "1a", 0, 0, 0], ["Si", "2d", "1/3", "2/3", 0.5511], ["O", "2d", "1/3", "2/3", 0.2304], ["O", "6g", 0.0846, 0.2252, 0.2361], ["O", "6g", 0.1554, 0.679, 0.6903]], "relaxed_in": "r²SCAN", "starting_structure": "a measured one from the Crystallography Open Database", "slab": {"atoms": 115, "thickness_A": 20.3, "surface_cell": {"a": 8.11, "b": 9.51, "gamma": 64.8}}}, "ground_state": {"method": "r²SCAN", "program": "dft", "energy_above_hull_meV_per_atom": 4, "magnetic_order": "none"}, "notes_on_the_results": {"notes": ["As cut, the slab has an electric field inside, from a polar cut or from charge that passes between its sides, and it wasn't relaxed. Another termination of this face needn't have one. Such a field tilts a slab's levels, and makes its energy depend on its thickness. So its figures are unreliable, and none is given as a value."], "on_the_method": {"known_error": "None applies, since it gives no value."}}, "run_times": {"this_property": ["The learned potential PET-OMat, first guess at the structure, which DFT may not use (23 atoms): 11 s on 4 vCPUs (AMD EPYC).", "The learned potential PET-OMat, screening and relaxations of candidate slabs, 5 runs (at most 128 atoms): from 2.2 min (1 face) to 8.9 min (13 faces) on 16 vCPUs, summing to 20 min.", "r²SCAN relaxation in a fixed cell (46 atoms, 8 k-points, cell with vacuum, 7 steps): 1.7 min on 4 vCPUs (Intel Xeon 6975P-C).", "r²SCAN single point, 3 runs: from 28 s (23 atoms, 72 k-points) to 80 s (23 atoms, 60 k-points) on 4 vCPUs, summing to 2.8 min.", "r²SCAN relaxation in a fixed cell, 4 runs (cell with vacuum): from 66 s (69 atoms, 8 k-points, 7 steps) to 17 min (115 atoms, 24 k-points, 8 steps) on 16 vCPUs (Intel Xeon), summing to 25 min.", "r²SCAN single point, 20 runs: from 49 s (69 atoms, 10 k-points, cell with vacuum) to 16 min (115 atoms, 44 k-points, cell with vacuum) on 16 vCPUs (Intel Xeon), summing to 1.9 h.", "r²SCAN single point, 4 runs: from 21 s (23 atoms, 60 k-points) to 70 s (46 atoms, 6 k-points, cell with vacuum) on 4 vCPUs (Intel Xeon), summing to 2.7 min.", "r²SCAN single point with band energies (69 atoms, 15 k-points, bands at 22 k-points, cell with vacuum): 2.1 min on 16 vCPUs (Intel Xeon).", "r²SCAN single point with band energies, 2 runs (23 atoms, 36 k-points, bands at 1 k-point): 24 s each on 4 vCPUs (Intel Xeon).", "HSE06 single point with band energies (23 atoms, 36 k-points, bands at 5 k-points): 36 s on 16 vCPUs (AMD EPYC).", "HSE06 single point, 2 runs (cell with vacuum): 87 s (46 atoms, 6 k-points) and 5.2 min (69 atoms, 10 k-points) on 16 vCPUs (Intel Xeon).", "Together these used 45 vCPU-hours.", "These runs were for 7 cuts of its faces together."]}}